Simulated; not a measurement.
{"material": "amorphous SiO₂/largely crystalline HfO₂ with an oxide layer of 75% Ba and 25% Ca", "family": "dipole layers between amorphous silica and largely crystalline hafnia", "design": {"dopant": "Ca", "codopant": "Ba", "share": 75}, "added_cations_1e14_per_cm2": {"Ba": 5.44, "Ca": 1.81}, "method": "Learned potentials made this structure. NEP89 quenched the two films, and PET-MAD relaxed them, and then, with every mass set to 25 u, melted the middle of the stack at 5000 K, held it at 3200 K for 4.5 ps, cooled it to 1400 K in 9 ps and then to 100 K, and relaxed it. r²SCAN at 500 eV (PAW, Γ point, dipole correction) then relaxed it for up to 12 steps, towards 0.12 eV/Å. Atoms tagged 0 stayed where the potentials put them, and those tagged 2 moved as one body. The undoped stacks' and crystalline oxides' values were calculated beforehand in the DFT code, with the same PAW files. A threshold shift is the vacuum step of a blank, which is the same stack with a layer of HfO₂, less this stack's.", "check_against_measurements": "This method missed its check: for six elements, differences between mean shifts were 0.32 V off, where 0.25 was allowed and predicting no change gives 0.44. That supports a large change's direction, and not its size. The other quantities are unchecked. No measured shift was compared for Ba. No measured shift was compared for Ca.", "limits": "There is no silicon channel, gate metal or fixed charge, and the layer was put at the interface by hand. The potentials have no explicit long-range electrostatics. PET-MAD's energies favour large dipoles more than r²SCAN's do, so it probably exaggerates differences between layers. The slab's free faces can set its gap. The melt's height is fixed by an assumed volume for each oxide, which the added thickness mostly repeats.", "note": "This is one small glass. Its step scatters from glass to glass by 0.6 to 1.2 V, depending on the layer, so only the mean of many is a prediction. A state's shares are as the DFT code divides it among the atoms, and another division would give other shares.", "zero_of_the_shifts": "The blank only adds HfO₂ to HfO₂, which should shift nothing, yet its vacuum step lies 0.26 ± 0.05 V from that of the stack with no layer, for an unknown cause. So the zero of these shifts is unsure by about that much, and those from the blank were mostly more negative than the measured ones.", "threshold_shift_of_all_cells_V": {"mean": -1.33, "standard_error": 0.085, "cells": 128, "mean_from_the_stack_with_no_layer": -1.065}, "r2SCAN": {"vacuum_step_hafnia_less_silica_eV": 0.127, "slab_gap_eV": 4.129, "highest_filled_state_shares": {"O": 0.95, "Si": 0.0, "Hf": 0.05, "Ca": 0.0, "Ba": 0.0}, "lowest_empty_state_shares": {"O": 0.56, "Si": 0.13, "Hf": 0.26, "Ca": 0.02, "Ba": 0.02}, "threshold_shift_V": -1.829, "largest_force_left_eV_per_angstrom": 0.064, "dopants": {"Ba": {"effective_coordination_number": 5.63, "oxygen_bond_angstrom": 2.7, "share_of_its_oxygens_on_Si": 0.52, "share_of_its_oxygens_on_Hf": 0.52}, "Ca": {"effective_coordination_number": 4.26, "oxygen_bond_angstrom": 2.326, "share_of_its_oxygens_on_Si": 0.67, "share_of_its_oxygens_on_Hf": 0.78}}, "Si_O_Si_bridges": 42, "oxygens_on_one_Si": 12, "O_O_bonds": 0}, "structure_from_the_learned_potentials": {"cell_angstrom": [10.5, 10.5, 29.0], "elements": "O O O O O Si Si Si Si O Si Si O O O O O O O O Si Si O O Si Si O O O O Si O O Si Si O O Si O O Si Si Si Si O Si O O O O O O Si Si O O O Si O O O O O Si O O O O O Si O O Hf O Hf Hf Hf Hf O O O O O O O O O O O Hf O O O O O O O O O O O O O O Hf Hf Hf O O O O O Hf Hf Hf O O O O O Hf Hf Hf Hf Hf Hf O Hf O Hf Hf O O O O O Hf Hf O O Hf O O O O Ca O O O Ba Ba Ca O Ba O Ba Ba O O Ba", "tags": "0110100111100100111001010110001111000011111110111000011100000000001110012211112111212112212221211212122112122121212112121221222211221111212221121111111111111111", "positions_angstrom": [[1.5, 6.109, 8.432], [0.525, 5.754, 12.21], [1.815, 9.623, 13.834], [9.453, 1.032, 5.105], [10.38, 8.358, 12.521], [4.208, 8.184, 6.11], [9.647, 2.476, 5.9], [10.023, 6.933, 11.685], [1.335, 9.122, 12.413], [3.759, 9.416, 10.242], [8.025, 4.579, 9.345], [3.072, 6.487, 8.298], [7.533, 4.379, 7.801], [10.393, 7.379, 10.124], [8.498, 3.562, 5.486], [2.8, 2.696, 7.424], [2.183, 1.626, 9.664], [10.084, 5.54, 14.683], [5.01, 7.908, 11.987], [9.347, 2.106, 7.463], [7.524, 4.675, 6.215], [0.897, 5.432, 13.785], [7.769, 8.031, 7.543], [1.607, 3.943, 13.969], [6.704, 9.218, 7.573], [10.458, 6.522, 8.745], [8.487, 6.727, 12.001], [3.265, 4.152, 5.34], [8.193, 6.123, 5.83], [9.105, 8.671, 5.303], [1.442, 1.434, 11.119], [6.037, 3.01, 12.0], [9.116, 0.588, 9.621], [6.373, 1.492, 12.099], [9.963, 10.041, 5.616], [0.976, 9.902, 5.097], [5.645, 8.907, 6.388], [2.952, 1.328, 8.288], [5.779, 0.603, 10.813], [2.448, 2.135, 12.144], [2.987, 6.901, 15.537], [3.766, 7.934, 10.981], [8.992, 1.83, 10.692], [2.958, 3.295, 13.214], [9.498, 5.272, 9.085], [2.338, 2.895, 5.867], [8.028, 1.246, 11.888], [3.681, 6.725, 9.817], [6.834, 5.213, 10.157], [3.351, 7.867, 7.463], [0.69, 3.065, 5.735], [9.98, 10.101, 7.238], [4.397, 5.188, 5.978], [5.009, 10.249, 9.695], [6.004, 9.166, 9.033], [3.743, 4.438, 12.448], [5.934, 4.643, 5.775], [2.359, 10.478, 5.712], [3.961, 5.355, 7.546], [3.424, 9.337, 5.29], [2.252, 0.192, 7.344], [2.692, 1.472, 5.117], [4.458, 0.77, 8.552], [8.807, 7.499, 6.436], [10.143, 7.243, 7.3], [4.354, 6.725, 5.363], [1.196, 10.366, 11.366], [10.495, 2.164, 11.182], [8.342, 3.096, 9.981], [9.003, 0.622, 8.02], [7.481, 0.161, 7.59], [2.355, 8.02, 11.769], [4.0, 4.973, 23.475], [5.15, 3.222, 23.899], [8.277, 8.246, 19.599], [5.552, 2.066, 15.261], [3.246, 4.705, 19.931], [7.961, 0.138, 16.259], [10.4, 3.232, 23.903], [1.58, 6.156, 20.066], [7.517, 8.91, 17.787], [9.036, 3.624, 19.504], [2.708, 3.23, 23.85], [10.061, 8.788, 18.983], [5.47, 4.973, 22.086], [0.724, 4.439, 17.565], [6.194, 3.911, 15.111], [5.469, 8.475, 22.083], [10.396, 10.231, 23.898], [5.799, 10.241, 18.427], [7.954, 10.229, 23.849], [7.996, 8.479, 21.892], [5.471, 1.476, 22.08], [4.261, 7.901, 15.066], [2.705, 10.226, 23.846], [7.651, 1.722, 15.211], [4.304, 5.573, 18.566], [2.749, 1.482, 21.891], [5.042, 8.477, 17.883], [2.747, 8.48, 21.886], [1.534, 10.375, 20.198], [5.147, 10.225, 23.896], [5.144, 6.723, 23.898], [6.417, 6.35, 15.983], [6.009, 8.19, 16.172], [1.335, 10.231, 22.373], [2.798, 1.482, 19.725], [7.998, 4.977, 21.894], [10.396, 6.728, 23.899], [4.202, 0.144, 19.415], [7.953, 6.732, 23.849], [5.676, 0.061, 16.285], [6.588, 3.226, 22.374], [7.958, 1.775, 19.783], [1.338, 3.232, 22.375], [7.044, 10.2, 20.137], [6.774, 6.846, 20.244], [8.0, 1.481, 21.892], [9.75, 1.18, 19.492], [7.957, 3.229, 23.85], [7.489, 5.015, 19.697], [3.998, 8.474, 23.472], [9.248, 8.478, 23.477], [0.163, 4.838, 19.333], [6.584, 6.725, 22.374], [9.251, 4.978, 23.478], [2.704, 6.73, 23.842], [4.003, 1.475, 23.474], [7.277, 1.218, 17.974], [0.327, 0.077, 18.463], [6.586, 10.227, 22.373], [0.219, 8.48, 22.087], [9.904, 0.031, 16.619], [9.113, 6.288, 19.296], [7.577, 9.024, 15.04], [2.134, 7.667, 16.655], [9.252, 1.48, 23.478], [5.298, 4.81, 16.851], [0.221, 1.484, 22.087], [2.749, 4.975, 21.889], [1.333, 6.729, 22.37], [1.51, 3.403, 20.191], [6.662, 3.241, 20.339], [0.219, 4.979, 22.085], [4.611, 2.866, 16.863], [4.002, 9.723, 13.775], [5.788, 0.705, 13.393], [7.001, 4.582, 17.881], [1.872, 1.365, 17.943], [7.53, 9.008, 12.317], [2.873, 8.194, 19.115], [2.371, 3.245, 16.407], [3.556, 5.424, 15.902], [6.268, 5.417, 12.982], [1.943, 6.613, 14.269], [10.393, 8.058, 15.561], [4.639, 3.936, 10.109], [3.67, 2.405, 14.389], [4.069, 3.0, 19.792], [8.797, 3.917, 16.161]]}, "structure_after_r2SCAN": {"cell_angstrom": [10.5, 10.5, 29.0], "elements": "O O O O O Si Si Si Si O Si Si O O O O O O O O Si Si O O Si Si O O O O Si O O Si Si O O Si O O Si Si Si Si O Si O O O O O O Si Si O O O Si O O O O O Si O O O O O Si O O Hf O Hf Hf Hf Hf O O O O O O O O O O O Hf O O O O O O O O O O O O O O Hf Hf Hf O O O O O Hf Hf Hf O O O O O Hf Hf Hf Hf Hf Hf O Hf O Hf Hf O O O O O Hf Hf O O Hf O O O O Ca O O O Ba Ba Ca O Ba O Ba Ba O O Ba", "tags": "0110100111100100111001010110001111000011111110111000011100000000001110012211112111212112212221211212122112122121212112121221222211221111212221121111111111111111", "positions_angstrom": [[1.5, 6.109, 8.432], [0.724, 5.709, 12.156], [1.948, 9.599, 13.842], [9.453, 1.032, 5.105], [10.501, 8.28, 12.557], [4.208, 8.184, 6.11], [9.647, 2.476, 5.9], [10.162, 6.87, 11.712], [1.427, 9.087, 12.444], [3.788, 9.435, 10.258], [8.078, 4.577, 9.335], [3.072, 6.487, 8.298], [7.533, 4.379, 7.801], [10.43, 7.368, 10.133], [8.498, 3.562, 5.486], [2.8, 2.696, 7.424], [2.182, 1.593, 9.661], [10.352, 5.516, 14.632], [5.127, 7.892, 11.896], [9.347, 2.106, 7.463], [7.524, 4.675, 6.215], [1.154, 5.399, 13.724], [7.769, 8.031, 7.543], [1.819, 3.885, 13.926], [6.704, 9.218, 7.573], [10.472, 6.533, 8.748], [8.633, 6.618, 12.015], [3.265, 4.152, 5.34], [8.193, 6.123, 5.83], [9.105, 8.671, 5.303], [1.501, 1.385, 11.139], [6.131, 2.979, 11.98], [9.184, 0.588, 9.608], [6.482, 1.464, 12.033], [9.963, 10.041, 5.616], [0.976, 9.902, 5.097], [5.645, 8.907, 6.388], [2.952, 1.328, 8.288], [5.874, 0.621, 10.731], [2.563, 2.033, 12.142], [3.328, 6.841, 15.408], [3.837, 7.93, 10.964], [9.082, 1.837, 10.676], [3.142, 3.23, 13.138], [9.534, 5.263, 9.043], [2.338, 2.895, 5.867], [8.127, 1.227, 11.848], [3.712, 6.731, 9.793], [6.902, 5.225, 10.155], [3.351, 7.867, 7.463], [0.69, 3.065, 5.735], [9.98, 10.101, 7.238], [4.397, 5.188, 5.978], [5.032, 10.252, 9.688], [5.996, 9.145, 9.017], [3.837, 4.384, 12.302], [5.934, 4.643, 5.775], [2.359, 10.478, 5.712], [3.961, 5.355, 7.546], [3.424, 9.337, 5.29], [2.252, 0.192, 7.344], [2.692, 1.472, 5.117], [4.458, 0.77, 8.552], [8.807, 7.499, 6.436], [10.143, 7.243, 7.3], [4.354, 6.725, 5.363], [1.208, 10.33, 11.396], [10.576, 2.165, 11.192], [8.419, 3.094, 9.954], [9.003, 0.622, 8.02], [7.481, 0.161, 7.59], [2.438, 8.003, 11.759], [4.519, 4.92, 23.278], [5.669, 3.169, 23.703], [8.741, 8.218, 19.41], [5.902, 2.016, 15.121], [3.718, 4.656, 19.741], [8.365, 0.085, 16.07], [10.919, 3.179, 23.707], [2.061, 6.116, 19.898], [7.961, 8.85, 17.569], [9.517, 3.592, 19.267], [3.227, 3.177, 23.654], [10.513, 8.756, 18.709], [5.99, 4.921, 21.889], [1.174, 4.43, 17.372], [6.6, 3.837, 14.978], [5.988, 8.422, 21.886], [10.916, 10.178, 23.702], [6.258, 10.202, 18.273], [8.474, 10.176, 23.652], [8.516, 8.426, 21.695], [5.99, 1.424, 21.884], [4.559, 7.89, 14.929], [3.224, 10.174, 23.649], [7.989, 1.626, 14.986], [4.759, 5.551, 18.378], [3.268, 1.429, 21.694], [5.482, 8.448, 17.746], [3.266, 8.428, 21.69], [2.0, 10.334, 19.984], [5.666, 10.173, 23.699], [5.664, 6.671, 23.702], [6.731, 6.34, 15.748], [6.36, 8.18, 15.994], [1.854, 10.179, 22.176], [3.28, 1.441, 19.537], [8.517, 4.925, 21.697], [10.915, 6.675, 23.703], [4.695, 0.107, 19.299], [8.472, 6.679, 23.652], [6.052, 0.044, 16.164], [7.108, 3.173, 22.177], [8.462, 1.725, 19.593], [1.858, 3.179, 22.178], [7.564, 10.139, 19.944], [7.276, 6.808, 20.04], [8.519, 1.428, 21.696], [10.266, 1.197, 19.255], [8.476, 3.176, 23.654], [7.979, 4.974, 19.489], [4.517, 8.422, 23.275], [9.767, 8.426, 23.28], [0.636, 4.814, 19.146], [7.104, 6.672, 22.178], [9.77, 4.925, 23.281], [3.223, 6.678, 23.645], [4.522, 1.422, 23.278], [7.748, 1.179, 17.791], [0.807, 0.056, 18.24], [7.105, 10.174, 22.177], [0.738, 8.428, 21.89], [10.303, 0.037, 16.43], [9.606, 6.264, 19.087], [7.908, 8.991, 14.85], [2.508, 7.57, 16.572], [9.771, 1.428, 23.281], [5.72, 4.78, 16.691], [0.74, 1.431, 21.89], [3.268, 4.923, 21.692], [1.853, 6.677, 22.174], [1.996, 3.355, 19.975], [7.173, 3.195, 20.131], [0.738, 4.927, 21.888], [5.01, 2.837, 16.726], [4.113, 9.773, 13.807], [5.948, 0.632, 13.31], [7.466, 4.609, 17.662], [2.375, 1.306, 17.728], [7.696, 8.953, 12.211], [3.331, 8.16, 18.98], [2.77, 3.183, 16.278], [3.977, 5.38, 15.7], [6.361, 5.443, 12.967], [2.235, 6.548, 14.184], [10.624, 7.849, 15.766], [4.757, 3.91, 10.045], [3.954, 2.389, 14.278], [4.553, 2.959, 19.613], [9.224, 3.729, 16.018]]}, "run_times": ["melt and quench of 2 cells with the learned potential PET-MAD, 64 runs (160 atoms): 2,040 to 4,809 s each on 4 vCPUs (AMD EPYC, Intel Xeon).", "r²SCAN relaxation, 128 runs (160 atoms): 93 to 1,182 s each on 16 vCPUs (AMD EPYC, Intel Xeon).", "HSE06 single point, 4 runs (160 atoms): 399 to 710 s each on 16 vCPUs (AMD EPYC, Intel Xeon)."]}